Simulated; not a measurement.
{"formula": "Ti2Cu", "space_group": "I4/mmm", "property": "surface energy and work function", "of": {"face": "(1 0 1)", "termination": "half a plane of Cu, with Ti at 0.96 Å beneath it as cut"}, "method": {"name": "r²SCAN on a slab", "program": "dft", "known_error": "In our r²SCAN tests, work functions were 0.2 eV too low on average and up to 0.7 (37 faces of 16 crystals), and five elements' mean surface energies within 21% of measurement; compounds' are untested."}, "notes": ["The surface stress is rough: in our test on one face of a metal, it went from 0.8 to 1.9 N/m with the mesh and the thickness.", "The cut leaves half of one plane on each side, and a face that ends in a whole plane can have very different values.", "The slab is bare and stoichiometric. A learned potential (PET-OMat) chose its cut and starting positions, from which r²SCAN relaxed it. A reconstruction may have been missed, and no other thickness was tried."], "values": {"surface_energy_J_per_m2": 2.32, "work_function_eV": 3.88, "tensile_surface_stress_averaged_over_directions_N_per_m": 2.5, "outer_atoms_move_out_from_slab_middle_A": {"Cu": -0.07}}, "structure": {"cell": {"a": 2.922, "c": 10.681}, "sites": [["Ti", "4e", 0, 0, 0.3387], ["Cu", "2a", 0, 0, 0]], "relaxed_in": "r²SCAN", "starting_structure": "a calculated one from the Materials Project", "slab": {"atoms": 36, "thickness_A": 16.9, "surface_cell": {"a": 2.92, "b": 11.07, "gamma": 90.0}}}, "ground_state": {"method": "r²SCAN", "program": "dft", "energy_above_hull_meV_per_atom": 0, "magnetic_order": "none"}, "notes_on_the_results": {"notes": ["The cut breaks 24.7 Ti–Cu (2.69 Å), 24.7 Ti–Ti (2.80 to 2.92 Å) and 6.2 Cu–Cu (2.92 Å) bonds per nm², for the two new faces together.", "Another cut of this face gives 2.37 J/m², as the mean of its two sides."]}, "run_times": {"this_property": ["The learned potential PET-OMat, first guess at the structure, which DFT may not use (3 atoms): 9 s on 4 vCPUs (AMD EPYC).", "The learned potential PET-OMat, screening and relaxations of candidate slabs, 3 runs (at most 112 atoms): from 30 s (1 face) to 2.0 min (13 faces) on 16 vCPUs (AMD EPYC), summing to 3.1 min.", "r²SCAN relaxation in a fixed cell (9 atoms, 169 k-points, cell with vacuum, 4 steps): 2.3 min on 4 vCPUs (AMD EPYC).", "r²SCAN relaxation in a fixed cell, 3 runs (cell with vacuum): from 5.2 min (18 atoms, 91 k-points, 5 steps) to 15 min (36 atoms, 52 k-points, 8 steps) on 16 vCPUs (AMD EPYC), summing to 26 min.", "r²SCAN single point, 5 runs: from 21 s (3 atoms, 4,693 k-points) to 74 s (6 atoms, 2,185 k-points) on 4 vCPUs, summing to 4.1 min.", "r²SCAN single point, 3 runs (cell with vacuum): from 2.0 min (36 atoms, 95 k-points) to 2.9 min (18 atoms, 190 k-points) on 16 vCPUs, summing to 7.0 min.", "Together these used 9.9 vCPU-hours.", "These runs were for 4 cuts of its faces together."]}}